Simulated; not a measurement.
{"fragment": "O", "formula": "O", "covered_by": "(MeCp)*, 3 in the cell, or 1.9 a nm²", "abbreviations": {"MeCp": "methylcyclopentadienyl, C6H7"}, "face": "Ru(0001)", "about": "Part of a network of reactions for the thermal atomic layer deposition of Ru on itself. The slab was cut from the crystal at rev-vdW-DF2's lattice (a = 2.711, c = 4.276 Å), and is 6.4 Å thick, with its lowest 50% of atoms held. In rev-vdW-DF2's tests of this slab with Cl, CO and an adatom, a finer k-mesh than the energies' moved an energy of adsorption by up to 0.01 eV (0.5%), a wider cell (where the site was the same) by 0.01 eV (0.6%), and more held layers by 0.07 eV (3.3%), where the percentages are of those energies' mean size.", "method": "Plane-wave PAW DFT in our DFT code. rev-vdW-DF2 made the structures and vibrations, from starts that learned potentials proposed, and r²SCAN+rVV10, optB88-vdW and RPBE are single points on those structures. optB88-vdW is close kin to rev-vdW-DF2, so their agreement shows little. RPBE has no dispersion, so it binds large fragments too weakly, to the slab and to each other. A star marks what is adsorbed. Energies are electronic, with no zero-point energy unless they say so. PET-MAD ran with D3 dispersion. The slab is Ru100, with its lowest 50 atoms held, in a cell of 1.59 nm² by 22.5 Å, with a dipole correction. Its k-mesh is 2×2 shifted for structures and 3×3 shifted for energies, which are extrapolated from a Gaussian smearing of 0.2 eV. Each energy had a search for lower electronic states. rev-vdW-DF2's also tested for a magnet, and the other methods have spin only where it found one. In a bond or a structure the slab's atoms are marked (s) and the layer's (l), and z is from the slab's highest atom under the layer alone. Atoms count as bonded within 1.22 times the sum of their covalent radii plus 0.1 Å, and hollows of different stacking aren't told apart. Wavenumbers are with the slab held still, so by the reduced mass the stretch of a bond to one of its atoms is too low, by up to about half where that atom is much the lighter. The layer is held still too, so the stretch of a heavy atom's bond to one of its light atoms can be several times too low. The layer's copies are spectators, and whatever the equation names is added to them. Every structure has that same count, which stay whole on the slab but are arranged anew, and its energy is taken against the layer alone, as its own search arranged it, which needn't be the lowest way. What is added can squeeze the spectators into the rest of a small cell, which can cost more than on a wide face at this coverage. Only a metal atom that is added, bare or in a complex, may bond to spectators, and not if one of its ligands is their like. Any other bond to one counts as another species, and so as another step. Whether such a layer would form, or last at a process's temperature, isn't tested here.", "the_layer_alone_in_rev-vdW-DF2": {"copies_by_their_bonds": {"C to 1 Ru (×5)": 2, "C to 1 Ru (×4); C to 2 Ru": 1}}, "known_errors": ["Against 9 binding energies of H, O and small molecules on Ru, Rh and Ir, derived from measurements, the mean absolute error was 0.33 eV (29% of the mean size) in rev-vdW-DF2, 0.49 (43%) in r²SCAN+rVV10, 0.33 (29%) in optB88-vdW and 0.29 (25%) in RPBE. In rev-vdW-DF2, all of them were too strong. RPBE's error is mostly that of NH₃ and two alkanes, which it binds too weakly or not at all. In rev-vdW-DF2, 7 differences between them of over 0.2 eV (0.61 on average) were 25% off, and 100% had the right sign. So rev-vdW-DF2 missed our pass mark (0.2 eV and 25%, with differences under 50% off and 85% right in sign). Trends between faces are barely tested. No measured case had a halogen, a precursor or a large ligand, or was on Mo or a compound.", "That check is of clean faces. Among spectators only two values were checked, water's binding among O on Ru and CO's barrier to burning among O on Rh (with 0.44 of a layer, against the measured 0.5), and the mean absolute error was 0.18 eV (20% of the mean size) in rev-vdW-DF2, 0.33 (37%) in r²SCAN+rVV10, 0.18 (21%) in optB88-vdW and 0.27 (30%) in RPBE. These are too few for a pass.", "A lower arrangement may exist. A fragment that is no step's reactant has seldom had such a start.", "Of 161 random states and tops on covered faces, a search twice as long from another seed found one lower by over 0.1 eV for 29 (18%), by 1.12 eV at most, and only a higher one for 25. It found one for 1 of the 2 that had none.", "In 14 random cases with no spin in the narrower cells, VASP's r²SCAN+rVV10 gave the saddles' heights over their two ends within 0.008 eV of this program's on average (1.0% of their mean size), and 0.04 eV at worst."], "search": "The learned potential PET-MAD relaxed 73 starts, and then 32 changes to the lowest. Some were set aside, as a spectator broke up (11 starts). Another learned potential relaxed the lowest again. DFT relaxed 4 of the proposed structures.", "reaction": "H2O(g) → O* + H2(g)", "its_energy_eV": {"covered": {"rev-vdW-DF2": -0.6, "r²SCAN+rVV10": -0.67, "optB88-vdW": -0.67, "RPBE": -0.15, "range": "0.52 eV, 100% of their mean size (0.07 eV without RPBE)", "signs": "agree"}, "clean": {"rev-vdW-DF2": -0.63, "r²SCAN+rVV10": -0.72, "optB88-vdW": -0.68, "RPBE": -0.18}}, "rise_from_the_clean_face_eV": {"rev-vdW-DF2": 0.03, "r²SCAN+rVV10": 0.05, "optB88-vdW": 0.02, "RPBE": 0.03, "range": "0.03 eV, of values near zero (0.03 eV without RPBE)", "signs": "too near zero to tell"}, "in_rev-vdW-DF2": {"bonded": "O to 3 Ru", "bonded_on_the_clean_face": "O to 3 Ru", "bonds_to_the_slab_Å": {"O1–Ru(s)": [1.99, 2.0, 2.0]}, "bader_charge_e": -0.89, "work_function_eV": {"the_layer_alone": 3.84, "with_it": 3.85}, "wavenumbers_cm-1": "381 385 463", "to_the_nearest_spectators_Å": ["O1–H(l) 3.48", "O1–H(l) 3.94", "O1–H(l) 4.71"], "structure_Å": "O1 0.00 0.00 1.08; Ru(s) -1.45 -0.82 -0.04; Ru(s) 1.40 -0.83 -0.06; Ru(s) -0.02 1.65 -0.05; H(l) 3.16 0.49 2.46; H(l) 2.15 -2.98 2.51; H(l) -2.29 -3.81 2.63"}, "notes": ["Some of the clean face's values are from a cell of another width."], "run_times": ["a search for a fragment's layers with the learned potential PET-MAD (217 atoms): 6,153 s on 16 vCPUs (AMD EPYC).", "anneals by molecular dynamics, and relaxations with a learned potential, and not DFT (139 atoms): 61 s on one shared H100.", "relaxations with a learned potential, and not DFT, 2 runs (139 to 140 atoms): 1 to 2 s each on one shared H100.", "rev-vdW-DF2 relaxation of a slab in our DFT code, 8 runs (139 to 140 atoms): 289 to 1,346 s each on 16 vCPUs (AMD EPYC, Intel Xeon).", "rev-vdW-DF2 single point on a slab in our DFT code, with a search for lower electronic states, 4 runs (139 to 140 atoms): 71 to 1,580 s each on 16 vCPUs (AMD EPYC, Intel Xeon).", "a search for a fragment's poses with the learned potential PET-MAD (101 atoms): 40 s on 16 vCPUs (AMD EPYC).", "a search for a fragment's poses among spectators with the learned potential PET-MAD (140 atoms): 569 s on 16 vCPUs (Intel Xeon).", "r²SCAN+rVV10 single point on a slab in our DFT code, with a search for lower electronic states, 2 runs (139 to 140 atoms): 377 to 403 s each on 16 vCPUs (AMD EPYC, Intel Xeon).", "optB88-vdW single point on a slab in our DFT code, with a search for lower electronic states, 2 runs (139 to 140 atoms): 137 to 507 s each on 16 vCPUs (Intel Xeon).", "RPBE single point on a slab in our DFT code, with a search for lower electronic states, 2 runs (139 to 140 atoms): 64 to 200 s each on 16 vCPUs (AMD EPYC, Intel Xeon).", "rev-vdW-DF2 force constants of an adsorbate by finite differences in our DFT code (140 atoms): 261 s on 16 vCPUs (Intel Xeon)."]}